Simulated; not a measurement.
{"film": "amorphous In–Zn oxide (In:Zn = 1:5)", "defect": "one H in an oxygen vacancy", "method": "Plane-wave PAW DFT in VASP 6.6.1, with the potentials In_d, Ga_d_GW, Zn, O and H, at 450 eV, in a periodic amorphous cell of about 72 metal atoms, made self-consistent at the one k-point (¼, ¼, ¼). Each run begins with a rough one in PBEsol, which in a charged cell gives a BRMIX warning, as it starts from neutral atoms. Every run is a single point at a structure that r²SCAN relaxed in our DFT code, in a cell that a learned potential had quenched. A defect's structure is a minimum from a search about one site. It needn't be the lowest there, nor its charge the stable one. The cell has one defect for about 100 O, and a uniform background cancels any charge. Its O are matched to the perfect film's by the least movement, which also names any vacant site, and a distance from the defect is from the nearest of that site and its H. r²SCAN and LAK are meta-GGAs, and HSE06 is a screened hybrid. A shift is a core electron's binding energy, as XPS sees it, less its element's mean in the perfect cell. An initial-state shift has no hole, and is that of the depth of r²SCAN's 1s level, for the metals too. A shift with the hole comes from the cost in total energy of taking an electron from one atom's O 1s, In 3d, Ga 2p or Zn 2p shell and out of the cell, while the valence electrons relax, without spin, and the atoms and the other core electrons are held. That cost less the 1s level's depth is set against its mean over eight O, or two atoms of that metal, drawn at random from the perfect cell, and the difference is added to the initial-state shift. A defect's cell is aligned with the perfect one on the levels of the half of the atoms that lie furthest from the defect. The atoms described are any hydroxyl's O, the nearest metal to any H on metal and, where electrons are trapped, the nearby metal or pair of metals whose spheres gain most s electrons in r²SCAN. Beside an H, those must also match the metals that hold the electrons in our DFT code. If that leaves no O or no metal, the most changed one is added, which is that within 4 Å whose 1s level the defect moves most, up or down. In, Ga and Zn count as bonded to O within 2.65, 2.35 and 2.5 Å, and to H within 2.45, 2.2 and 2.25, and H to O within 1.3.", "film's_making": "The film is modelled by 6 cubic, periodic and stoichiometric cells of 150 atoms, with no surface and no hydrogen of their own. A learned potential cooled each from a melt, at 30 K/ps from 1,900 to 700 K, at no pressure. Most compositions were cooled more slowly, but those like this one then tend to crystallise. 2 more of this film's cells were dropped for beginning to crystallise. r²SCAN relaxed the cells to zero pressure, though a cube keeps a shear stress of about 1 GPa, and aged them: it put a vacancy (neutral, and +2) or a proton at each O, or a hydride beside each metal atom, relaxed, undid that and relaxed again, and kept any form that was over 0.04 eV lower with no O–O or metal–metal bond. A wider search can still find lower ones. A sputtered or ALD film isn't made so, and its structure may differ.", "known_errors": "An initial-state shift can have the wrong sign beside a defect: in our first 450 or so defects, r²SCAN's hole added 0.4 to 1.0 eV at a hydroxyl, and took 0.3 to 1.0 eV from a metal with trapped electrons, 0.2 ± 0.1 from a hydride's metal and 0.1 ± 0.2 from an O beside a vacancy. Beside a charged defect that was alone, with no free carriers, the shifts would be roughly 0.2 eV higher for each positive charge and lower for each negative one, which can be 100% of them, and that isn't added. The few drawn atoms leave the zero of the shifts with a hole unsure by about 0.04 eV, or 8% of a shift of 0.5 eV. In five defects' cells, a cutoff of 600 eV or four k-points moved r²SCAN's shifts by at most 0.01 eV, or 2% of their mean size. Between gases, such shifts were within about 5% of those of PySCF with all electrons, though each metal had only two or three gases. No larger cell was tried, and no second code has repeated a film.", "lab_check": "Against hydroxyls' measured O 1s shifts in eight crystalline hydroxides and oxyhydroxides, r²SCAN's were 14% (0.16 eV) off on average, mostly too small, which passes our bar of 25%. LAK's and HSE06's were 12% off. In amorphous InGaZnO₄, ZnGa₂O₄ and ZnAl₂O₄, seven separations of O 1s from a metal's line, less the same in that metal's own oxide, were 92% (0.23 eV) off in r²SCAN, which misses that bar, though the sources themselves scatter by 0.1 to 0.3 eV. The shifts of metal–metal bonds in GaSe and InSe had the right sign and were 33% too small, but are too few for a test. No shift at a vacancy or a hydride was checked.", "series": "XPS shifts: single H atoms in oxygen vacancies in amorphous In–Zn oxide (In:Zn = 1:5)", "cell": {"name": "cell 1, site 131", "atoms_with_no_defect": "In12 Zn60 O78", "side_Å": 12.31, "film's_density_g/cm³": 5.92}, "charge": "+1", "hydrogen_is": "H on metal", "metals_about_the_vacant_site_in_the_perfect_film": "Zn4", "atoms_within_4_Å_of_the_defect_or_described_below,_by_their_numbers_in_this_cell,_xyz_in_Å": "the vacant site: 0.32 0.30 -0.31; H 149: 0.00 0.00 0.00; Zn 58: -0.13 -1.62 0.02; Zn 32: -0.77 0.80 1.31; Zn 47: 1.80 1.38 0.23; O 83: 0.04 2.38 0.43; Zn 68: 1.37 1.55 -2.59; O 82: 3.15 -0.13 0.42; O 76: 1.48 -2.49 0.62; O 130: -1.93 -2.11 0.87; O 128: -0.56 -2.57 -1.68; Zn 35: -0.89 -0.99 -2.89; O 80: 0.00 0.72 3.11; O 84: 2.56 2.32 -1.36; Zn 61: -0.80 3.19 -1.13; O 119: 0.87 -0.01 -3.53; O 93: -2.59 1.30 1.83; O 113: -0.20 2.61 -2.86; O 85: -2.27 0.40 -2.75; In 9: 2.63 -1.46 2.05; Zn 31: -3.24 1.25 -1.31; O 97: 2.80 2.31 1.73; Zn 26: 3.94 -1.21 -1.02", "about_this_form": ["A wider search in r²SCAN has since found a lower form at this site and charge.", "The perfect film here is a lower form of the cell, to which the search for this defect led, though the drawn atoms are the first form's."], "atoms": [{"line": "O 1s of atom 97", "is": "the most changed O within 4 Å", "neighbours_(and_how_many_O_each_metal_has)": "Zn at 1.98 Å (4 O), Zn at 2.02 Å (4 O), In at 2.18 Å (6 O), In at 2.23 Å (6 O)", "from_the_defect_Å": 3.78, "in_the_perfect_film": "Zn at 2.00 Å (4 O), Zn at 2.00 Å (4 O), In at 2.17 Å (6 O), In at 2.23 Å (6 O)", "moved_from_there_Å": 0.13, "initial-state_shift_in_r²SCAN_eV": 0.02, "of_which_the_change_from_the_perfect_film_eV": -0.29, "shift_with_the_hole_eV": {"r²SCAN": -0.1, "LAK": -0.08, "HSE06": -0.09}}, {"line": "Zn 2p of atom 58", "is": "the nearest metal to an H on metal", "neighbours": "O at 1.92, 2.00 and 2.06 Å; H at 1.63 Å; nearest metal Zn at 2.58 Å", "from_the_defect_Å": 1.63, "in_the_perfect_film": "O at 1.93, 1.93, 2.00 and 2.09 Å; nearest metal Zn at 2.61 Å", "moved_from_there_Å": 0.19, "initial-state_shift_in_r²SCAN_eV": 0.86, "of_which_the_change_from_the_perfect_film_eV": 0.74, "shift_with_the_hole_eV": {"r²SCAN": 0.51, "LAK": 0.5, "HSE06": 0.53}}], "other_atoms_within_4_Å": {"columns": "the atom (and its neighbours), its distance from the defect in Å, its initial-state shift in r²SCAN, and the change in that from the perfect film, in eV", "rows": ["Zn 32 (3 O and 1 H, was 4 O) 1.72 0.74 0.49", "Zn 47 (4 O) 1.91 0.60 0.27", "O 83 (Zn4) 2.22 0.19 0.29", "Zn 68 (3 O, was 4 O) 2.80 0.77 0.63", "O 82 (InZn3) 2.96 0.44 0.05", "O 76 (InZn3) 2.96 0.08 -0.08", "O 130 (Zn4) 2.99 0.17 0.00", "O 128 (Zn4) 3.12 0.24 -0.05", "Zn 35 (4 O) 3.13 -0.17 0.02", "O 80 (InZn3) 3.19 -0.26 -0.20", "O 84 (InZn3) 3.20 -0.06 0.03", "Zn 61 (4 O) 3.20 -0.12 0.12", "O 119 (Zn4) 3.28 0.42 0.09", "O 93 (Zn4, was Zn5) 3.43 0.02 -0.07", "O 113 (Zn4) 3.48 -0.14 -0.10", "O 85 (InZn3) 3.56 -0.08 0.03", "In 9 (5 O) 3.64 0.17 -0.10", "Zn 31 (4 O) 3.72 0.12 0.08", "Zn 26 (4 O) 3.99 0.30 0.02"]}, "initial-state_shifts_in_r²SCAN_of_the_cell's_77_O": {"mean_change_from_the_perfect_film_of_the_12_within_4_Å_eV": -0.03, "greatest_eV": {"here": 1.06, "at_the_same_sites_in_the_perfect_film": 0.95}, "number_over_+0.8_eV": {"here": 1, "at_the_same_sites_in_the_perfect_film": 1}}, "rough_addition_to_the_shifts_beside_the_defect_if_it_were_alone,_with_no_background_or_free_carriers,_as_a_point_charge_in_the_film's_calculated_static_permittivity_eV": 0.23, "mean_seconds_for_one_hole_on_16_vCPUs,_with_the_last_two_starting_from_r²SCAN's_orbitals": {"the start in PBEsol": 168, "r²SCAN": 292, "LAK": 434, "HSE06": 1880}, "run_times": ["r²SCAN ground state, with core levels and field gradients, in VASP, 2 runs (150 atoms): 484 to 495 s each on 16 vCPUs (AMD EPYC).", "single points with a core hole in r²SCAN, then LAK, then HSE06, in VASP, 2 runs (150 atoms): 2,604 to 2,947 s each on 16 vCPUs (AMD EPYC).", "LAK ground state, with core levels and field gradients, in VASP (150 atoms): 511 s on 16 vCPUs (Intel Xeon).", "HSE06 ground state, with core levels and field gradients, in VASP (150 atoms): 2,633 s on 16 vCPUs (AMD EPYC)."]}